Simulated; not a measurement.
{"formula": "Sr2Pd2Ge", "space_group": "Fdd2", "property": "surface energy and work function", "of": {"face": "(0 1 0)", "termination": "half a plane of Ge, with Sr at 0.75 Å beneath it as cut"}, "method": {"name": "r²SCAN on a slab", "program": "dft", "known_error": "In our r²SCAN tests, work functions were 0.2 eV too low on average and up to 0.7 (37 faces of 16 crystals), and five elements' mean surface energies within 21% of measurement; compounds' are untested."}, "notes": ["The surface stress is rough: in our test on one face of a metal, it went from 0.8 to 1.9 N/m with the mesh and the thickness.", "The cut leaves half of one plane on each side, and a face that ends in a whole plane can have very different values.", "The cut breaks 13.2 Sr–Ge (3.38 to 3.67 Å), 13.2 Sr–Pd (3.22 to 3.24 Å), 9.9 Sr–Sr (3.72 to 3.76 Å) and 6.6 Pd–Ge (2.55 to 2.58 Å) bonds per nm², for the two new faces together.", "The slab is bare and stoichiometric. A learned potential (PET-OMat) chose its cut and starting positions, from which r²SCAN relaxed it. A reconstruction may have been missed, and no other thickness was tried."], "values": {"surface_energy_J_per_m2": 0.93, "work_function_eV": 2.69, "tensile_surface_stress_averaged_over_directions_N_per_m": 1.3, "outer_atoms_move_out_from_slab_middle_A": {"Ge": -0.31}}, "structure": {"cell": {"a": 10.353, "b": 15.76, "c": 5.863}, "sites": [["Sr", "16b", 0.0834, 0.2025, 0], ["Pd", "16b", 0.0911, 0.1268, 0.4974], ["Ge", "8a", 0, 0, 0.2716]], "relaxed_in": "r²SCAN", "starting_structure": "a calculated one, made by putting other elements into a structure from the Materials Project or the Crystallography Open Database and relaxing it with the learned potential PET-OMat", "slab": {"atoms": 40, "thickness_A": 15.8, "surface_cell": {"a": 5.86, "b": 10.35, "gamma": 90.0}}}, "ground_state": {"method": "r²SCAN", "program": "dft", "energy_above_hull_meV_per_atom": 0, "magnetic_order": "none"}, "notes_on_the_results": {"notes": ["Another cut of this face gives 0.93 J/m², as the mean of its two sides."]}, "run_times": {"this_property": ["The learned potential PET-OMat, first guess at the structure, which DFT may not use (10 atoms): 7 s on 4 vCPUs (AMD EPYC).", "The learned potential PET-OMat, screening and relaxations of candidate slabs, 3 runs (at most 112 atoms): from 40 s (1 face) to 2.7 min (13 faces) on 16 vCPUs, summing to 4.1 min.", "r²SCAN relaxation in a fixed cell, 2 runs (cell with vacuum): 7 s (30 atoms, 35 k-points, 5 steps) and 12 s (60 atoms, 20 k-points, 6 steps) on one H100 GPU.", "r²SCAN relaxation in a fixed cell, 5 runs (cell with vacuum, 5 steps): from 90 s (20 atoms, 49 k-points) to 6.3 min (60 atoms, 20 k-points) on 16 vCPUs (Intel Xeon), summing to 18 min.", "r²SCAN single point, 13 runs: from 41 s (10 atoms, 980 k-points) to 5.8 min (60 atoms, 40 k-points, cell with vacuum) on 16 vCPUs, summing to 34 min.", "r²SCAN single point (10 atoms, 910 k-points): 3.0 min on 4 vCPUs (AMD EPYC 9R45).", "Together these used 15 vCPU-hours and 19 s of an H100.", "These runs were for 7 cuts of its faces together."]}}